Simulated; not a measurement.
{"formula": "SmCo4B4", "space_group": "P4_2/n", "property": "electric field gradients and quadrupole couplings", "method": {"name": "r²SCAN", "program": "our DFT code", "known_error": "In our tests on 74 crystals, none a known magnet or with a U, 83 quadrupole couplings lay typically 10% from the measured ones, but small ones can be far off, and in four salts with nearly degenerate d orbitals Fe's Mössbauer splittings were mostly 1.6 to 3 times too large."}, "notes": ["The gradients are for atoms at rest. Vzz is the tensor's principal value of largest size. A coupling is the size of eQVzz/h, for the isotope's tabulated quadrupole moment Q (Stone, IAEA, INDC(NDS)-0833, 2021).", "In our tests on five metals of lanthanides with 4f in the core, each relaxed in both codes, our DFT code's and VASP's gradients at atoms other than the lanthanide and Pt differed by up to a quarter, and small ones and their asymmetries by more.", "Any hyperfine field from the 4f moments of Sm is left out.", "The remaining notes are on the crystal's structure and ground state.", "Sm is calculated as trivalent, with its 4f electrons held in the core, so their moment and levels are left out. Its PAW file is pslibrary's, regenerated with an added f projector that was set by agreement with VASP."], "caution": "Some of these results are doubtful; see the notes after them.", "values": {"sites": {"Sm": {"Vzz_1e21_V_per_m2": null}, "Co": {"Vzz_1e21_V_per_m2": 2.01, "asymmetry": 0.99, "isotope": "59Co", "quadrupole_coupling_size_MHz": 20.4, "highest_NQR_line_MHz": 3.91}, "B": {"Vzz_1e21_V_per_m2": 1.19, "asymmetry": 0.52, "Vzz_axis": "at right angles to c", "isotope": "11B", "quadrupole_coupling_size_MHz": 1.17, "highest_NQR_line_MHz": 0.611}}}, "structure": {"origin_choice": 2, "cell": {"a": 6.981, "c": 3.768}, "sites": [["Sm", "2a", 0.25, 0.25, 0.25], ["Co", "8g", 0.1083, 0.6342, 0.1439], ["B", "8g", 0.0467, 0.9119, 0.1469]], "relaxed_in": "r²SCAN", "starting_structure": "a calculated one from the Materials Project"}, "ground_state": {"method": "r²SCAN", "program": "our DFT code", "energy_above_hull_meV_per_atom": 0, "magnetic_order_without_4f_moments": "antiferromagnetic", "kind_of_order_is_decided_in_this_method": false}, "notes_on_the_results": {"notes": ["In 10²¹ V/m², Vzz comes out as +23.7 (asymmetry 0.01) at Sm. That isn't given as a value, since the 4f electrons are frozen as a round shell, which leaves out their own gradient.", "By Löwdin's projections, B's p orbital along the axis of Vzz holds 0.82 electrons, and the two across it 0.94 each on average. These counts move charge from anions to cations, so they compare only between sites with like neighbours, and to about 0.03 electron. In our tests an imbalance of under 0.2 electron followed the gradient poorly.", "At Co, a coarser mesh of k-points may change the gradient by up to a quarter, or by 0.04 × 10²¹ V/m² where it is small.", "The gradients are those of the magnetic state, whose order, uneven filling of the orbitals or slight distortion can give a site a gradient or an asymmetry that the structure's symmetry forbids. Where it makes a site's atoms differ, the largest is given. Vzz runs from −2.00 to +2.01 at Co. An NQR line leaves out the hyperfine field of that order, which would split it.", "Where the asymmetry is near 1, Vzz's sign and axis say little.", "The remaining notes are on the crystal's structure and ground state.", "One compound that might be among its lowest competing phases, Sm₁₁Co₄₀B₄₀ (from the Materials Project, space group P-42_1c, with 182 atoms in its primitive cell), went uncalculated, so the energy above the hull may be too low.", "Learned potentials relaxed some other structures of this formula and put them higher, and DFT didn't calculate them, so one may still be lower.", "The magnetic order is undecided, since the lowest states are too close to rank with confidence. DFT often gives a metal weak moments, outside its 4f shells, that the real one lacks, so this one's may not be real."]}, "run_times": {"this_property": ["Our DFT code, r²SCAN single point with electric field gradients, 2 runs (36 atoms, spin-polarised): 1.9 min (180 k-points) and 4.6 min (294 k-points) on 16 vCPUs (AMD EPYC).", "Our DFT code, r²SCAN single point (36 atoms, 256 k-points, spin-polarised): 1.8 min on 16 vCPUs (AMD EPYC).", "Together these used 2.2 vCPU-hours."]}}